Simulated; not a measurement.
{"material": "amorphous Si₂Ta₂O₉ on GaAs", "family": "amorphous insulators on silicon, germanium and other cubic channels", "design": {"channel": "GaAs", "host": "Si", "guest": "Ta", "share": 0.5, "nitrogen": 0}, "what": "one periodic stack of amorphous Si₂Ta₂O₉ and GaAs(001), with two interfaces", "formula": "Ga48Ta20As40O102Si20", "method": "A stack is periodic, with two abrupt interfaces on GaAs(001), and has no native oxide, interlayer, hydrogen or fixed charge. Both of the channel's faces end in Ga. The insulator has just enough extra anions to take the electrons of the faces' cut bonds. The insulator was melted and quenched between the faces by the learned potential PET-MAD, with every mass set to 25 u, under restraints that keep the channel whole, its back bonds free of anions, the anions apart and the film unpolarised. Then r²SCAN relaxed it for up to about eight steps at one k-point, with the channel's inner planes held, and lined up the two sides by the potentials at their atoms. The insulator's edges are medians over 6 cells of the glass alone, which PET-MAD quenched and r²SCAN relaxed. They are from PBE0 with 1/ε∞ of exact exchange, in one snapshot of PET-MAD's zero-point and 300 K vibrations. The channel's edges are HSE06's at r²SCAN's lattice, with the valence edge raised as spin–orbit coupling raises r²SCAN's. The code is our DFT code, but for the channel's lattice and spin–orbit shift and the glass's ε∞, which are VASP's.", "check_against_measurements": {"summary": "This method failed its check, against internal photoemission from one group on 12 channels and photoemission from seven groups on silicon. Between channels, a change in the insulator's conduction edge over the channel's valence edge was 0.68 eV off (root mean square), where 0.5 was allowed and predicting no change gives 0.70. A change of insulator was 0.69 eV off for electrons, against 0.64, and 0.87 for holes, against 0.92. Without silica, both were about twice as far off as predicting no change. Against internal photoemission, the conduction edges of insulators other than silica lay 0.5 eV too low on silicon, on average, and 0.5 eV too high on germanium. Barriers for holes were 0.7 eV too high on average, and Al₂O₃'s and HfO₂'s on silicon 0.9 to 2.3 eV too high. Nine of the alloy channels weren't compared, SiGe among them. The channel's gap, which the barrier for electrons subtracts, is unchecked, as are the density, the permittivity and the bonds.", "properties": {}}, "caveats": ["The potential feels no long-range field, and it sets where the ions near the interface end up, and so the interface's dipole. Melting eight pairs again in r²SCAN moved their mean barriers by up to 0.7 eV, and the standard errors leave that out.", "A stack has a gap if r²SCAN gives it over 0.3 eV at its one k-point. The others are averaged in, and the mean is unsound if they are the majority.", "By our own rule, a cell is partly crystallised if its cations' strongest Bragg peak is over half a perfect crystal's. Glassy ones have 0.15 to 0.4 of it, and some lie between.", "The hybrid's gaps of these glasses can miss those of real films by about 2 eV either way. Silica's is 9.9 eV against a measured 8.9 (Afanas'ev and Stesmans, 2000)."], "this_stack": {"electron_barrier_ev": 1.848, "hole_barrier_ev": 3.676, "r2scan_gap_at_one_k_point_ev": 1.734}, "mean_of_all_stacks": {"electron_barrier_ev": 1.597, "hole_barrier_ev": 3.928, "percent_with_a_gap": 100.0}, "partly_crystallised": false, "strongest_bragg_peak_of_the_cations": 0.174, "mean_atom_of_the_channel_faces": {"bonds_to_insulator_anions": 2.188, "bonds_to_insulator_cations": 0.125, "bonds_along_the_face": 0.0, "share_with_under_four_bonds": 0.0}, "largest_force_left_ev_angstrom": 0.098, "quench_ps": 13.8, "structure_from_learned_potential": {"lattice_angstrom": [[11.336, 0.0, 0.0], [0.0, 11.336, 0.0], [0.0, 0.0, 32.002]], "sites_fractional": [["Ga", 0.9991, 0.9685, 0.4517], ["Ga", 0.2619, 0.253, 0.4351], ["Ga", 0.972, 0.4953, 0.4338], ["Ga", 0.2654, 0.7652, 0.4412], ["Ga", 0.4834, 0.9705, 0.4386], ["Ga", 0.7664, 0.2805, 0.4408], ["Ga", 0.4859, 0.4731, 0.4392], ["Ga", 0.7869, 0.7652, 0.462], ["As", 0.117, 0.3703, 0.3978], ["As", 0.3731, 0.1128, 0.3946], ["As", 0.1248, 0.8743, 0.3983], ["As", 0.3722, 0.6183, 0.4003], ["As", 0.6191, 0.3643, 0.3935], ["As", 0.8759, 0.1146, 0.4074], ["As", 0.6352, 0.8584, 0.4043], ["As", 0.8568, 0.635, 0.3966], ["Ga", 0.995, 0.2399, 0.3556], ["Ga", 0.2441, 0.9963, 0.3522], ["Ga", 0.996, 0.7462, 0.3546], ["Ga", 0.245, 0.4979, 0.3545], ["Ga", 0.4953, 0.2408, 0.3515], ["Ga", 0.7458, 0.9959, 0.358], ["Ga", 0.5036, 0.7467, 0.3565], ["Ga", 0.7451, 0.4999, 0.3532], ["As", 0.125, 0.125, 0.31], ["As", 0.375, 0.375, 0.31], ["As", 0.125, 0.625, 0.31], ["As", 0.375, 0.875, 0.31], ["As", 0.625, 0.125, 0.31], ["As", 0.875, 0.375, 0.31], ["As", 0.625, 0.625, 0.31], ["As", 0.875, 0.875, 0.31], ["Ga", 0.0, 0.0, 0.2657], ["Ga", 0.25, 0.25, 0.2657], ["Ga", 0.0, 0.5, 0.2657], ["Ga", 0.25, 0.75, 0.2657], ["Ga", 0.5, 0.0, 0.2657], ["Ga", 0.75, 0.25, 0.2657], ["Ga", 0.5, 0.5, 0.2657], ["Ga", 0.75, 0.75, 0.2657], ["As", 0.125, 0.375, 0.2214], ["As", 0.375, 0.125, 0.2214], ["As", 0.125, 0.875, 0.2214], ["As", 0.375, 0.625, 0.2214], ["As", 0.625, 0.375, 0.2214], ["As", 0.875, 0.125, 0.2214], ["As", 0.625, 0.875, 0.2214], ["As", 0.875, 0.625, 0.2214], ["Ga", 0.0, 0.25, 0.1771], ["Ga", 0.25, 0.0, 0.1771], ["Ga", 0.0, 0.75, 0.1771], ["Ga", 0.25, 0.5, 0.1771], ["Ga", 0.5, 0.25, 0.1771], ["Ga", 0.75, 0.0, 0.1771], ["Ga", 0.5, 0.75, 0.1771], ["Ga", 0.75, 0.5, 0.1771], ["As", 0.125, 0.125, 0.1328], ["As", 0.375, 0.375, 0.1328], ["As", 0.125, 0.625, 0.1328], ["As", 0.375, 0.875, 0.1328], ["As", 0.625, 0.125, 0.1328], ["As", 0.875, 0.375, 0.1328], ["As", 0.625, 0.625, 0.1328], ["As", 0.875, 0.875, 0.1328], ["Ga", 0.9915, 0.0061, 0.0904], ["Ga", 0.2581, 0.2487, 0.0886], ["Ga", 0.0074, 0.4957, 0.0865], ["Ga", 0.2433, 0.7537, 0.0881], ["Ga", 0.5047, 0.9996, 0.0873], ["Ga", 0.7525, 0.2466, 0.0864], ["Ga", 0.4967, 0.5018, 0.0904], ["Ga", 0.7534, 0.7518, 0.0861], ["As", 0.1489, 0.3747, 0.0412], ["As", 0.3892, 0.1337, 0.0434], ["As", 0.1064, 0.8781, 0.0482], ["As", 0.3695, 0.6208, 0.0452], ["As", 0.6149, 0.373, 0.0475], ["As", 0.8781, 0.1167, 0.0389], ["As", 0.6276, 0.8787, 0.0394], ["As", 0.8919, 0.6305, 0.0427], ["Ga", 0.0305, 0.2378, 0.0014], ["Ga", 0.2229, 0.0246, 0.0141], ["Ga", 0.012, 0.7511, 0.9896], ["Ga", 0.2894, 0.485, 0.9913], ["Ga", 0.5041, 0.2621, 0.9888], ["Ga", 0.779, 0.9654, 0.9901], ["Ga", 0.4952, 0.7416, 0.0025], ["Ga", 0.729, 0.5238, 0.0134], ["O", 0.7504, 0.7957, 0.6665], ["Ta", 0.0737, 0.2533, 0.8558], ["O", 0.3534, 0.0273, 0.882], ["O", 0.685, 0.5717, 0.7944], ["Si", 0.7007, 0.889, 0.8051], ["Ta", 0.0454, 0.709, 0.5097], ["O", 0.0891, 0.4266, 0.5991], ["O", 0.2415, 0.3983, 0.7461], ["O", 0.1117, 0.8205, 0.7393], ["Ta", 0.2239, 0.5383, 0.7103], ["O", 0.0665, 0.5773, 0.8608], ["O", 0.8057, 0.6349, 0.4996], ["O", 0.0526, 0.5108, 0.7101], ["O", 0.5437, 0.5425, 0.9099], ["O", 0.8736, 0.1698, 0.9295], ["O", 0.8871, 0.4217, 0.6453], ["Ta", 0.1965, 0.4967, 0.8862], ["Ta", 0.9051, 0.4482, 0.7034], ["O", 0.2539, 0.2265, 0.6156], ["O", 0.1589, 0.9173, 0.6623], ["O", 0.6224, 0.7377, 0.5671], ["O", 0.4473, 0.2531, 0.5343], ["O", 0.8457, 0.439, 0.5539], ["Ta", 0.871, 0.7767, 0.9102], ["Si", 0.7637, 0.4528, 0.7953], ["O", 0.3813, 0.8636, 0.4659], ["Si", 0.3479, 0.9793, 0.8343], ["O", 0.275, 0.9525, 0.9607], ["O", 0.6622, 0.9961, 0.7755], ["O", 0.2482, 0.4439, 0.6606], ["O", 0.1532, 0.139, 0.9743], ["O", 0.7855, 0.9295, 0.5928], ["O", 0.9971, 0.6549, 0.7856], ["Ta", 0.5096, 0.5999, 0.5765], ["Ta", 0.6605, 0.8921, 0.5536], ["O", 0.6092, 0.6301, 0.9858], ["O", 0.7156, 0.7063, 0.9181], ["O", 0.5505, 0.324, 0.8875], ["O", 0.1556, 0.7788, 0.8217], ["O", 0.0585, 0.0568, 0.7484], ["O", 0.3788, 0.2729, 0.7941], ["Ta", 0.5051, 0.68, 0.6867], ["Ta", 0.2508, 0.3886, 0.6051], ["O", 0.386, 0.8092, 0.5925], ["Ta", 0.1879, 0.0671, 0.6329], ["O", 0.0632, 0.3702, 0.8949], ["O", 0.3924, 0.4925, 0.5958], ["O", 0.6569, 0.2473, 0.9666], ["O", 0.0432, 0.8474, 0.5464], ["Si", 0.6506, 0.5943, 0.9379], ["O", 0.9469, 0.8142, 0.4696], ["O", 0.6937, 0.2907, 0.4963], ["Si", 0.6695, 0.7024, 0.7771], ["Ta", 0.8158, 0.0507, 0.8888], ["O", 0.6393, 0.0233, 0.6918], ["O", 0.2929, 0.6205, 0.8615], ["O", 0.8736, 0.644, 0.6187], ["Ta", 0.733, 0.9498, 0.6488], ["O", 0.7526, 0.9349, 0.848], ["O", 0.4025, 0.1808, 0.9475], ["O", 0.5538, 0.0922, 0.4693], ["O", 0.924, 0.3496, 0.9806], ["Ta", 0.9503, 0.1268, 0.7093], ["O", 0.7788, 0.3621, 0.8897], ["O", 0.3764, 0.3708, 0.4656], ["O", 0.9427, 0.1609, 0.8519], ["O", 0.9778, 0.7801, 0.674], ["O", 0.2265, 0.8087, 0.9009], ["Si", 0.8624, 0.7031, 0.6648], ["Si", 0.2707, 0.8055, 0.9491], ["O", 0.099, 0.0495, 0.5841], ["O", 0.8317, 0.6022, 0.6979], ["O", 0.5732, 0.9334, 0.6176], ["O", 0.2096, 0.7445, 0.4973], ["Si", 0.1804, 0.086, 0.7727], ["O", 0.1495, 0.2186, 0.7933], ["O", 0.7941, 0.1393, 0.7349], ["Si", 0.3296, 0.3067, 0.5106], ["O", 0.7321, 0.9909, 0.9348], ["O", 0.1758, 0.1637, 0.8866], ["O", 0.6089, 0.5183, 0.4721], ["O", 0.2116, 0.5238, 0.9433], ["O", 0.2193, 0.6295, 0.7616], ["O", 0.9633, 0.2865, 0.7122], ["O", 0.8677, 0.0346, 0.6665], ["Si", 0.4225, 0.1508, 0.7716], ["O", 0.9353, 0.9276, 0.8951], ["O", 0.542, 0.1678, 0.7448], ["O", 0.6554, 0.0809, 0.5535], ["Si", 0.9561, 0.6055, 0.8312], ["Ta", 0.5854, 0.1769, 0.5161], ["Si", 0.6739, 0.2967, 0.8634], ["Ta", 0.7373, 0.4885, 0.5072], ["O", 0.0522, 0.5876, 0.4698], ["O", 0.5595, 0.6236, 0.6365], ["O", 0.7296, 0.872, 0.5018], ["O", 0.6174, 0.497, 0.5532], ["O", 0.4049, 0.7636, 0.9556], ["O", 0.4193, 0.6657, 0.5311], ["O", 0.8845, 0.483, 0.8209], ["O", 0.2184, 0.0078, 0.8124], ["O", 0.8795, 0.7022, 0.8565], ["Ta", 0.3645, 0.8293, 0.5306], ["O", 0.1909, 0.6846, 0.6789], ["O", 0.1879, 0.3918, 0.83], ["O", 0.3971, 0.5754, 0.7052], ["O", 0.2488, 0.9476, 0.5376], ["O", 0.25, 0.2053, 0.4892], ["O", 0.6971, 0.1574, 0.8648], ["Si", 0.1138, 0.8022, 0.6883], ["O", 0.8802, 0.8464, 0.9733], ["O", 0.7409, 0.4886, 0.9548], ["O", 0.3012, 0.1088, 0.7452], ["O", 0.499, 0.9219, 0.5314], ["Si", 0.1211, 0.723, 0.777], ["Si", 0.6606, 0.0856, 0.7372], ["Ta", 0.2786, 0.0991, 0.9283], ["O", 0.4381, 0.826, 0.6726], ["O", 0.3522, 0.0153, 0.631], ["Si", 0.4347, 0.9007, 0.6283], ["O", 0.0207, 0.6106, 0.5551], ["O", 0.082, 0.1376, 0.6692], ["O", 0.4438, 0.0496, 0.8066], ["O", 0.0567, 0.0357, 0.4988], ["Si", 0.2491, 0.3326, 0.7894], ["O", 0.5934, 0.7892, 0.8078], ["O", 0.1757, 0.7463, 0.9791], ["Si", 0.1067, 0.9733, 0.5405], ["Ta", 0.7981, 0.3091, 0.9457], ["O", 0.6844, 0.3505, 0.8165], ["O", 0.3442, 0.409, 0.8879], ["Si", 0.2611, 0.7571, 0.8551], ["O", 0.7967, 0.4158, 0.748], ["Si", 0.4678, 0.419, 0.9116], ["O", 0.2596, 0.3852, 0.5429], ["O", 0.9788, 0.6831, 0.9355], ["O", 0.3669, 0.8393, 0.8365], ["Ta", 0.9408, 0.5042, 0.5945], ["O", 0.6103, 0.6924, 0.7306], ["O", 0.8482, 0.4135, 0.4624], ["O", 0.4359, 0.4026, 0.9631], ["O", 0.7815, 0.7951, 0.7762]]}, "structure_after_r2scan": {"lattice_angstrom": [[11.336, 0.0, 0.0], [0.0, 11.336, 0.0], [0.0, 0.0, 32.002]], "sites_fractional": [["Ga", 0.9981, 0.9767, 0.4515], ["Ga", 0.2635, 0.2562, 0.4357], ["Ga", 0.9778, 0.4991, 0.4354], ["Ga", 0.2657, 0.7684, 0.4408], ["Ga", 0.4845, 0.9758, 0.4377], ["Ga", 0.7692, 0.2861, 0.4413], ["Ga", 0.487, 0.4772, 0.4396], ["Ga", 0.7881, 0.7656, 0.4593], ["As", 0.1187, 0.3723, 0.3986], ["As", 0.373, 0.1165, 0.3947], ["As", 0.1247, 0.8783, 0.3987], ["As", 0.3725, 0.6211, 0.4004], ["As", 0.6204, 0.3675, 0.3942], ["As", 0.8751, 0.119, 0.4074], ["As", 0.6353, 0.8613, 0.4039], ["As", 0.8609, 0.6355, 0.3966], ["Ga", 0.9961, 0.2421, 0.3557], ["Ga", 0.2452, 0.9975, 0.3521], ["Ga", 0.9982, 0.7488, 0.3545], ["Ga", 0.2464, 0.4991, 0.3545], ["Ga", 0.4973, 0.2429, 0.3518], ["Ga", 0.7462, 0.9974, 0.3575], ["Ga", 0.504, 0.7482, 0.3562], ["Ga", 0.7464, 0.5013, 0.3533], ["As", 0.125, 0.125, 0.31], ["As", 0.375, 0.375, 0.31], ["As", 0.125, 0.625, 0.31], ["As", 0.375, 0.875, 0.31], ["As", 0.625, 0.125, 0.31], ["As", 0.875, 0.375, 0.31], ["As", 0.625, 0.625, 0.31], ["As", 0.875, 0.875, 0.31], ["Ga", 0.0, 0.0, 0.2657], ["Ga", 0.25, 0.25, 0.2657], ["Ga", 0.0, 0.5, 0.2657], ["Ga", 0.25, 0.75, 0.2657], ["Ga", 0.5, 0.0, 0.2657], ["Ga", 0.75, 0.25, 0.2657], ["Ga", 0.5, 0.5, 0.2657], ["Ga", 0.75, 0.75, 0.2657], ["As", 0.125, 0.375, 0.2214], ["As", 0.375, 0.125, 0.2214], ["As", 0.125, 0.875, 0.2214], ["As", 0.375, 0.625, 0.2214], ["As", 0.625, 0.375, 0.2214], ["As", 0.875, 0.125, 0.2214], ["As", 0.625, 0.875, 0.2214], ["As", 0.875, 0.625, 0.2214], ["Ga", 0.0, 0.25, 0.1771], ["Ga", 0.25, 0.0, 0.1771], ["Ga", 0.0, 0.75, 0.1771], ["Ga", 0.25, 0.5, 0.1771], ["Ga", 0.5, 0.25, 0.1771], ["Ga", 0.75, 0.0, 0.1771], ["Ga", 0.5, 0.75, 0.1771], ["Ga", 0.75, 0.5, 0.1771], ["As", 0.125, 0.125, 0.1328], ["As", 0.375, 0.375, 0.1328], ["As", 0.125, 0.625, 0.1328], ["As", 0.375, 0.875, 0.1328], ["As", 0.625, 0.125, 0.1328], ["As", 0.875, 0.375, 0.1328], ["As", 0.625, 0.625, 0.1328], ["As", 0.875, 0.875, 0.1328], ["Ga", 0.991, 0.0057, 0.0903], ["Ga", 0.2556, 0.2509, 0.0887], ["Ga", 0.0056, 0.4978, 0.0864], ["Ga", 0.2436, 0.7544, 0.0887], ["Ga", 0.5041, 0.0003, 0.0872], ["Ga", 0.7514, 0.2476, 0.0867], ["Ga", 0.4952, 0.5035, 0.0904], ["Ga", 0.7532, 0.7534, 0.0857], ["As", 0.1472, 0.3789, 0.0411], ["As", 0.3869, 0.1352, 0.0439], ["As", 0.1088, 0.8783, 0.0486], ["As", 0.3679, 0.6234, 0.0454], ["As", 0.6134, 0.374, 0.0481], ["As", 0.8754, 0.1187, 0.0394], ["As", 0.6289, 0.8832, 0.0385], ["As", 0.8919, 0.6334, 0.0422], ["Ga", 0.0278, 0.2391, 0.0028], ["Ga", 0.2211, 0.028, 0.0144], ["Ga", 0.016, 0.7561, 0.9897], ["Ga", 0.2874, 0.4898, 0.9912], ["Ga", 0.4998, 0.2664, 0.9901], ["Ga", 0.7795, 0.9724, 0.9879], ["Ga", 0.495, 0.7455, 0.0036], ["Ga", 0.7282, 0.5244, 0.015], ["O", 0.7435, 0.8125, 0.667], ["Ta", 0.073, 0.264, 0.8559], ["O", 0.3487, 0.0368, 0.8809], ["O", 0.6771, 0.5823, 0.7954], ["Si", 0.6985, 0.9002, 0.8004], ["Ta", 0.0446, 0.7191, 0.5086], ["O", 0.0853, 0.4441, 0.5996], ["O", 0.2391, 0.4132, 0.7467], ["O", 0.105, 0.8342, 0.7405], ["Ta", 0.2182, 0.5525, 0.7103], ["O", 0.0605, 0.5888, 0.8623], ["O", 0.8086, 0.6387, 0.4989], ["O", 0.0468, 0.5204, 0.7117], ["O", 0.5421, 0.5494, 0.9118], ["O", 0.8616, 0.1661, 0.9309], ["O", 0.8799, 0.4385, 0.6458], ["Ta", 0.1932, 0.5083, 0.8862], ["Ta", 0.8983, 0.4636, 0.7037], ["O", 0.2478, 0.2402, 0.6175], ["O", 0.1572, 0.9306, 0.6639], ["O", 0.6196, 0.7451, 0.5674], ["O", 0.4469, 0.253, 0.5349], ["O", 0.8392, 0.45, 0.5558], ["Ta", 0.8641, 0.7957, 0.9127], ["Si", 0.7582, 0.4652, 0.7968], ["O", 0.3821, 0.8683, 0.4648], ["Si", 0.3421, 0.9907, 0.833], ["O", 0.2763, 0.9577, 0.9614], ["O", 0.6495, 0.9974, 0.7686], ["O", 0.2435, 0.4571, 0.6612], ["O", 0.1493, 0.1408, 0.9752], ["O", 0.7846, 0.9334, 0.5912], ["O", 0.9883, 0.6698, 0.7878], ["Ta", 0.5086, 0.6065, 0.5758], ["Ta", 0.6604, 0.8974, 0.5512], ["O", 0.6073, 0.6303, 0.9885], ["O", 0.7145, 0.7123, 0.9223], ["O", 0.5475, 0.3306, 0.8889], ["O", 0.1492, 0.7912, 0.8228], ["O", 0.0501, 0.0716, 0.7485], ["O", 0.3744, 0.2831, 0.7939], ["Ta", 0.5018, 0.6923, 0.6853], ["Ta", 0.246, 0.4016, 0.6052], ["O", 0.3794, 0.8257, 0.5911], ["Ta", 0.1854, 0.0797, 0.6329], ["O", 0.0614, 0.3793, 0.8951], ["O", 0.3868, 0.505, 0.5962], ["O", 0.6518, 0.2465, 0.9677], ["O", 0.0501, 0.8551, 0.5462], ["Si", 0.6496, 0.5985, 0.9402], ["O", 0.9467, 0.821, 0.4697], ["O", 0.6937, 0.2989, 0.4963], ["Si", 0.6638, 0.7112, 0.7765], ["Ta", 0.8216, 0.0574, 0.8846], ["O", 0.631, 0.0441, 0.687], ["O", 0.2889, 0.6316, 0.8612], ["O", 0.8721, 0.6606, 0.6198], ["Ta", 0.7278, 0.9642, 0.6457], ["O", 0.7595, 0.9549, 0.8404], ["O", 0.397, 0.1863, 0.9485], ["O", 0.5551, 0.0991, 0.4678], ["O", 0.9193, 0.3476, 0.9813], ["Ta", 0.9429, 0.1395, 0.708], ["O", 0.7765, 0.365, 0.891], ["O", 0.378, 0.3745, 0.4667], ["O", 0.941, 0.17, 0.853], ["O", 0.9699, 0.801, 0.6757], ["O", 0.2287, 0.819, 0.901], ["Si", 0.8572, 0.721, 0.6654], ["Si", 0.2736, 0.8117, 0.9491], ["O", 0.0996, 0.0572, 0.5839], ["O", 0.8291, 0.6195, 0.6989], ["O", 0.5692, 0.9461, 0.6149], ["O", 0.2114, 0.7523, 0.4973], ["Si", 0.1737, 0.0991, 0.7716], ["O", 0.1453, 0.2318, 0.793], ["O", 0.7862, 0.1502, 0.7343], ["Si", 0.3305, 0.309, 0.5112], ["O", 0.744, 0.9667, 0.9291], ["O", 0.1723, 0.1747, 0.8876], ["O", 0.6103, 0.527, 0.4719], ["O", 0.2076, 0.5303, 0.9436], ["O", 0.2092, 0.6414, 0.7624], ["O", 0.9533, 0.2984, 0.7107], ["O", 0.8606, 0.0503, 0.6646], ["Si", 0.4167, 0.1621, 0.7703], ["O", 0.9414, 0.9369, 0.891], ["O", 0.536, 0.1804, 0.7436], ["O", 0.6588, 0.0847, 0.551], ["Si", 0.9481, 0.6205, 0.8337], ["Ta", 0.586, 0.1822, 0.5147], ["Si", 0.6705, 0.3033, 0.8642], ["Ta", 0.7379, 0.4935, 0.5064], ["O", 0.0595, 0.5954, 0.4697], ["O", 0.557, 0.6298, 0.6362], ["O", 0.7305, 0.8703, 0.5006], ["O", 0.6132, 0.5022, 0.5525], ["O", 0.4074, 0.7693, 0.9561], ["O", 0.4178, 0.6745, 0.5314], ["O", 0.8765, 0.4975, 0.8232], ["O", 0.2124, 0.0208, 0.8114], ["O", 0.8703, 0.7158, 0.859], ["Ta", 0.3625, 0.8385, 0.5289], ["O", 0.1792, 0.6972, 0.6796], ["O", 0.1862, 0.4026, 0.8307], ["O", 0.3883, 0.5955, 0.7051], ["O", 0.2506, 0.9619, 0.5352], ["O", 0.2493, 0.209, 0.4898], ["O", 0.6939, 0.1641, 0.8649], ["Si", 0.107, 0.8177, 0.6894], ["O", 0.8906, 0.8604, 0.9752], ["O", 0.7377, 0.4897, 0.9563], ["O", 0.2944, 0.1218, 0.7442], ["O", 0.5, 0.9282, 0.5291], ["Si", 0.1124, 0.7359, 0.7781], ["Si", 0.6524, 0.0972, 0.7335], ["Ta", 0.2755, 0.1041, 0.9284], ["O", 0.4373, 0.839, 0.6709], ["O", 0.3498, 0.0297, 0.6317], ["Si", 0.4314, 0.9147, 0.6267], ["O", 0.0127, 0.6235, 0.5543], ["O", 0.0769, 0.1481, 0.669], ["O", 0.4381, 0.0604, 0.8051], ["O", 0.0502, 0.0454, 0.4993], ["Si", 0.2456, 0.3449, 0.7895], ["O", 0.5929, 0.8011, 0.8079], ["O", 0.1793, 0.7494, 0.9785], ["Si", 0.1085, 0.9832, 0.5396], ["Ta", 0.7921, 0.3101, 0.9468], ["O", 0.6805, 0.3613, 0.818], ["O", 0.3419, 0.4205, 0.8885], ["Si", 0.2575, 0.7683, 0.8547], ["O", 0.7935, 0.4297, 0.7495], ["Si", 0.465, 0.4268, 0.9125], ["O", 0.26, 0.3877, 0.5437], ["O", 0.9736, 0.6977, 0.9358], ["O", 0.3615, 0.8505, 0.8347], ["Ta", 0.9357, 0.5198, 0.5947], ["O", 0.6029, 0.6994, 0.7306], ["O", 0.8524, 0.4177, 0.4636], ["O", 0.4321, 0.4084, 0.964], ["O", 0.7769, 0.802, 0.773]]}, "definitions": "The barrier for holes is the channel's valence edge less the insulator's, and that for electrons is the insulator's conduction edge less the channel's. By our own rule, the glass's valence edge passes over one filled level for every 20 anions, which in oxides usually puts it 0.2 to 0.7 eV under the highest, and with nitrogen can put it further. Its conduction edge passes over up to as many empty levels that are spread over fewer than ten atoms.", "run_times": ["r²SCAN and HSE06 on the channel's crystal in our DFT code (8 atoms): 46 s on 16 vCPUs (Intel Xeon).", "melt, quench and vibrations of the glass with PET-MAD, 6 runs (104 atoms): 1,718 to 2,191 s each on 4 vCPUs (AMD EPYC).", "r²SCAN relaxation of the glass in our DFT code, 6 runs (104 atoms): 182 to 539 s each on 16 vCPUs (AMD EPYC, Intel Xeon).", "levels of the glass in our DFT code, once with HSE06 and twice with dielectric-dependent PBE0, 6 runs (104 atoms): 229 to 577 s each on 16 vCPUs (AMD EPYC, Intel Xeon).", "melt and quench of the insulator on the channel with PET-MAD, 10 runs (230 atoms): 850 to 1,255 s each on 16 vCPUs (AMD EPYC, Intel Xeon).", "r²SCAN relaxation of the stack in our DFT code, 10 runs (230 atoms): 237 to 478 s each on 16 vCPUs (AMD EPYC, Intel Xeon)."]}